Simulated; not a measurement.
{"formula": "C4H4O5N", "space_group": "P-1", "property": "spin–orbit splittings at the band edges", "method": {"name": "r²SCAN with spin–orbit coupling", "program": "dft", "known_error": "In our tests on 11 semiconductors with no atom heavier than tellurium, r²SCAN's split-off energies were typically 5% under the measured ones (in Carrier and Wei, arXiv:cond-mat/0403409), while its gaps are usually too narrow, and its spin splittings have had only one test against measurement (Sakano et al., arXiv:1205.3005)."}, "notes": ["The bands, and so the gap, were made self-consistent with spin–orbit coupling, with no atom moved.", "The crystal has an inversion, which with time reversal keeps every level twofold, so no band's spins are split.", "Coordinates of k are in the reciprocal axes of the conventional cell.", "The remaining notes are on the crystal's structure and ground state.", "In a crystal of molecules, the gap in r²SCAN+rVV10 was typically 35 to 45% narrower than by G₀W₀ in our tests."], "structure": {"cell": {"a": 5.326, "b": 6.25, "c": 8.6, "alpha": 97.36, "beta": 107.52, "gamma": 106.1}, "sites": [["C", "2i", 0.0212, 0.3128, 0.4186], ["C", "2i", 0.038, 0.0983, 0.3288], ["C", "2i", 0.1761, 0.5901, 0.6588], ["C", "2i", 0.3515, 0.6684, 0.843], ["H", "2i", 0.2745, 0.8978, 0.3407], ["H", "2i", 0.2818, 0.6728, 0.1575], ["H", "2i", 0.2821, 0.1698, 0.0029], ["H", "2i", 0.5041, 0.7032, 0.3348], ["O", "2i", 0.149, 0.012, 0.8042], ["O", "2i", 0.2543, 0.0486, 0.407], ["O", "2i", 0.246, 0.614, 0.9453], ["O", "2i", 0.3155, 0.7053, 0.2776], ["O", "2i", 0.3843, 0.2205, 0.1259], ["N", "2i", 0.1958, 0.4046, 0.5759]], "relaxed_in": "r²SCAN+rVV10", "starting_structure": "a measured one from the Crystallography Open Database"}, "values": {"r²SCAN_gap_without_the_coupling_eV": 2.9, "r²SCAN_gap_with_the_coupling_eV": 2.9, "valence_top_at": "near k = (0.25, 0.15, 0.08)", "conduction_bottom_at": "Γ", "valence_spin_splitting_meV": 0, "valence_spin_splitting_coefficient_α_eV_Å": 0, "conduction_spin_splitting_meV": 0, "conduction_spin_splitting_coefficient_α_eV_Å": 0}, "ground_state": {"method": "r²SCAN+rVV10", "program": "dft", "energy_above_hull_meV_per_atom": 157, "magnetic_order": "none"}, "notes_on_the_results": {"notes": ["Without the coupling, neither edge is a threefold level that lies clear of the other bands, so no split-off energy is given.", "The remaining notes are on the crystal's structure and ground state.", "Its volume ends 7% smaller than in the measured structure from which it began. The calculation leaves out thermal and zero-point expansion."]}, "run_times": {"this_property": ["r²SCAN single point, 2 runs (28 atoms): 5 s (48 k-points) and 11 s (168 k-points) on 16 vCPUs (AMD EPYC).", "r²SCAN single point with band energies, 2 runs (28 atoms, 48 k-points): 9 s (bands at 154 k-points) and 9 s (bands at 52 k-points) on 16 vCPUs (AMD EPYC).", "r²SCAN+SOC single point with band energies (28 atoms, 48 k-points, with a search for the band edges over many further k-points): 14 s on 16 vCPUs (AMD EPYC).", "Together these used 13 vCPU-minutes."]}}